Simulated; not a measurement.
{"material": "amorphous Si₈₀B₂₀ oxynitride with 50% N", "nominal_atomic_percent": {"B": 7.94, "N": 30.16, "O": 30.16, "Si": 31.75}, "how_its_cells_were_made": "The learned potential PET-MAD-S 1.6 cooled 6 melts of about 99 atoms (starting temperature 3900 to 4400 K) at 110 to 120 K/ps, with its pressure corrected to DFT's, to 45% of their starting temperature, and then to 300 K in a few ps. VASP, in r²SCAN+rVV10 without spin, then relaxed each glass's atoms and volume at 0 K. Springs kept the hot anions from pairing. So fast a quench leaves more disorder than a real glass has, and the composition may really crystallise or unmix.", "caution": "Some of these results are doubtful; see the notes after them.", "cell": "Number 5 of 6. One cell's values scatter about the glass's.", "atoms_in_the_cell": {"B": 7, "N": 29, "O": 29, "Si": 31}, "structure": {"method": "A learned potential's quench, last relaxed in r²SCAN+rVV10 by our DFT code.", "cubic_cell_side_angstrom": 10.321, "positions_angstrom": {"B": [[6.54, 6.22, 9.98], [0.08, 3.13, 6.58], [6.94, 7.74, 4.57], [9.42, 7.56, 3.59], [4.27, 2.69, 8.58], [4.69, 3.29, 3.0], [4.44, 1.2, 4.17]], "N": [[8.45, 7.4, 4.6], [6.76, 4.74, 9.88], [4.43, 9.09, 10.03], [5.91, 7.05, 3.81], [4.27, 8.61, 2.1], [9.45, 4.0, 0.51], [5.05, 10.09, 7.29], [0.63, 4.11, 7.45], [1.5, 9.93, 3.35], [7.69, 7.13, 9.7], [9.05, 3.07, 6.05], [0.54, 7.36, 3.62], [1.17, 5.02, 2.09], [4.45, 2.01, 3.06], [1.02, 7.58, 8.53], [7.32, 9.91, 8.8], [2.95, 2.39, 8.79], [4.98, 4.58, 2.99], [1.63, 2.46, 3.58], [5.6, 2.11, 8.8], [1.38, 9.51, 6.27], [1.61, 8.46, 1.0], [5.09, 5.43, 5.84], [0.8, 2.21, 9.72], [1.45, 5.07, 9.51], [3.22, 0.94, 5.02], [3.86, 8.75, 4.91], [0.95, 1.97, 6.3], [2.56, 0.69, 1.02]], "O": [[8.55, 8.15, 7.27], [0.07, 1.52, 1.79], [6.59, 8.72, 5.44], [1.27, 4.87, 4.51], [9.27, 8.31, 2.31], [9.45, 3.76, 3.37], [9.85, 0.36, 7.98], [8.19, 5.75, 6.69], [8.64, 1.4, 10.17], [3.1, 6.66, 3.47], [2.0, 10.06, 8.91], [6.87, 3.76, 7.25], [7.68, 1.9, 4.09], [7.32, 3.42, 1.96], [6.96, 8.53, 1.38], [3.19, 3.46, 5.91], [3.35, 8.19, 7.63], [4.53, 4.1, 8.19], [7.18, 1.25, 6.69], [7.96, 5.99, 1.66], [9.32, 0.35, 5.43], [9.59, 9.14, 10.09], [0.26, 6.55, 6.43], [5.54, 0.51, 4.62], [5.87, 7.73, 8.06], [2.67, 5.74, 7.17], [10.06, 6.73, 0.45], [7.26, 4.45, 4.57], [5.45, 6.67, 0.31]], "Si": [[2.15, 1.17, 9.72], [5.59, 5.38, 4.29], [7.86, 4.53, 0.89], [7.39, 8.21, 8.4], [6.29, 0.74, 7.95], [0.46, 5.17, 0.55], [1.89, 8.83, 7.77], [9.07, 7.02, 6.22], [3.83, 4.79, 6.6], [7.91, 3.34, 3.44], [5.21, 9.61, 5.62], [4.31, 7.76, 3.59], [0.23, 0.44, 6.5], [2.27, 2.31, 5.24], [5.42, 8.23, 0.89], [1.13, 5.85, 7.76], [8.23, 7.5, 1.01], [4.64, 8.78, 8.34], [1.63, 6.06, 3.44], [2.45, 9.76, 4.9], [8.88, 0.07, 9.25], [7.88, 4.31, 6.17], [0.79, 8.62, 2.5], [3.18, 9.36, 0.95], [1.5, 3.49, 8.8], [8.27, 1.57, 5.56], [6.15, 3.76, 8.64], [9.85, 2.31, 0.46], [0.74, 3.87, 3.31], [1.56, 1.15, 2.45], [0.53, 8.02, 10.05]]}}, "density": {"method": "The volume that VASP's r²SCAN+rVV10 gave after the learned potential's quench.", "known_error": "It was 4% from the measured density (root mean square) in 45 oxide glasses and dense films.", "g_per_cm3": 2.74}, "thermal_conductivity": {"method": "Calculated by the harmonic theory of Allen and Feldman, in r²SCAN+rVV10 without spin, by our plane-wave PAW DFT code. That relaxed the cell's atoms again at its volume, to 0.003 eV/Å, and found its force constants by perturbation theory, at 500 eV and Γ. They were interpolated to 4×4×4 wavevectors, with the long-ranged forces of the Born charges. A mode's diffusivity sums its couplings to the others by the heat flux, and we gave that sum's delta function a Gaussian's standard deviation of 1.9 meV, which is four spacings of the lower half of the modes. The modes have Bose–Einstein statistics, and the structure is frozen at every temperature. Anharmonicity, the long free paths of sound waves, any electrons' heat and a film's interfaces are left out.", "known_error": "It usually reads low, and it failed its check on films. For about 55 bulk oxide glasses at room temperature, it gave a median 0.8 of the measured value, and 0.65 to 1.1 for eight in ten. About a quarter of those were measured as diffusivities, which we multiplied by our own heat capacities. For 19 oxide and nitride films the median was 0.8 too, but that range was 0.5 to 1.6, and it predicted the changes between one laboratory's films no better than assuming none. In–Zn and In–Ga–Zn oxides read 0.45 to 0.75, and no oxide of Hf or Zr could be checked. Other temperatures are nearly unchecked, and the cold values can be much lower still, as Si₃N₄'s was at 100 K.", "cautions": ["Some of these results are doubtful; see the notes after them."], "at_300_k_w_per_m_k": 1.09, "along_x_y_and_z_at_300_k_w_per_m_k": [1.16, 1.13, 0.977], "by_temperature_w_per_m_k": {"100 K": 0.418, "150 K": 0.657, "200 K": 0.842, "250 K": 0.982, "300 K": 1.09, "400 K": 1.24, "500 K": 1.34, "600 K": 1.4}, "notes_on_the_results": {"cautions": ["In this cell, halving or doubling the Gaussian changes the value at 100 K by 11%."]}}, "dielectric_response": {"method": "Perturbation theory in r²SCAN+rVV10 by our DFT code, on a shifted 2×2×2 mesh, with the ions' part from the harmonic modes at Γ. One soft mode can dominate that part in a cell.", "known_error": "These weren't themselves checked against measurements. In 356 oxide cells both constants were a median 2% above those of a method in VASP, whose static constant erred by about 25% against measured oxides. That one was 1.6 to 1.8 times too high for five of nine films with much La or Zr, and only 0.4 to 0.6 of the four highest measured constants, those of Nb₂O₅, SrTa₂O₆, LaLuO₃ and a bismuth borate.", "electronic_dielectric_constant": 3.17, "static_dielectric_constant": 6.44, "mean_born_charges_e": {"B": 2.03, "N": -2.17, "O": -1.85, "Si": 3.3}}, "notes_on_the_results": {"caution": ["In this cell, as last relaxed in r²SCAN+rVV10 by our DFT code, boron has only two neighbours within 2 Å at 1 of 7 sites. The learned potential's fast quench often leaves such atoms, which a real glass needn't have. In r²SCAN+rVV10, cells with them typically have a harmonic mode at 1,800 to 2,100 cm⁻¹, which cells without them lack."]}, "run_times": ["r²SCAN+rVV10 relaxation, perturbation theory with a field and Allen–Feldman sums in our DFT code (96 atoms): 262 s on 16 vCPUs (AMD EPYC)."]}